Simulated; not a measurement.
{"fragment": "cyclo[CH2CHCHCHCHCH]", "formula": "C6H7", "covered_by": "O*, 10 in the cell, or 9.8 a nm²", "face": "Ru(0001)", "about": "Part of a network of reactions for the thermal atomic layer deposition of Ru on itself. The slab was cut from the crystal at rev-vdW-DF2's lattice (a = 2.711, c = 4.276 Å), and is 6.4 Å thick, with its lowest 50% of atoms held. In rev-vdW-DF2's tests of this slab with Cl, CO and an adatom, a finer k-mesh than the energies' moved an energy of adsorption by up to 0.01 eV (0.5%), a wider cell (where the site was the same) by 0.01 eV (0.6%), and more held layers by 0.07 eV (3.3%), where the percentages are of those energies' mean size.", "method": "Plane-wave PAW DFT in our DFT code. rev-vdW-DF2 made the structures and vibrations, from starts that learned potentials proposed, and r²SCAN+rVV10, optB88-vdW and RPBE are single points on those structures. optB88-vdW is close kin to rev-vdW-DF2, so their agreement shows little. RPBE has no dispersion, so it binds large fragments too weakly, to the slab and to each other. A star marks what is adsorbed. Energies are electronic, with no zero-point energy unless they say so. PET-MAD ran with D3 dispersion. The slab is Ru64, with its lowest 32 atoms held, in a cell of 1.02 nm² by 25 Å, with a dipole correction. Its k-mesh is 2×2 shifted for structures and 3×3 shifted for energies, which are extrapolated from a Gaussian smearing of 0.2 eV. Each energy had a search for lower electronic states. rev-vdW-DF2's also tested for a magnet, and the other methods have spin only where it found one. In a bond or a structure the slab's atoms are marked (s) and the layer's (l), and z is from the slab's highest atom under the layer alone. Atoms count as bonded within 1.22 times the sum of their covalent radii plus 0.1 Å, and hollows of different stacking aren't told apart. Wavenumbers are with the slab held still, so by the reduced mass the stretch of a bond to one of its atoms is too low, by up to about half where that atom is much the lighter. The layer is held still too, so the stretch of a heavy atom's bond to one of its light atoms can be several times too low. The layer's copies are spectators, and whatever the equation names is added to them. Every structure has that same count, which stay whole on the slab but are arranged anew, and its energy is taken against the layer alone, as its own search arranged it, which needn't be the lowest way. What is added can squeeze the spectators into the rest of a small cell, which can cost more than on a wide face at this coverage. Only a metal atom that is added, bare or in a complex, may bond to spectators, and not if one of its ligands is their like. Any other bond to one counts as another species, and so as another step. Whether such a layer would form, or last at a process's temperature, isn't tested here.", "the_layer_alone_in_rev-vdW-DF2": {"copies_by_their_bonds": {"O to 3 Ru": 10}}, "known_errors": ["Against 9 binding energies of H, O and small molecules on Ru, Rh and Ir, derived from measurements, the mean absolute error was 0.33 eV (29% of the mean size) in rev-vdW-DF2, 0.49 (43%) in r²SCAN+rVV10, 0.33 (29%) in optB88-vdW and 0.29 (25%) in RPBE. In rev-vdW-DF2, all of them were too strong. RPBE's error is mostly that of NH₃ and two alkanes, which it binds too weakly or not at all. In rev-vdW-DF2, 7 differences between them of over 0.2 eV (0.61 on average) were 25% off, and 100% had the right sign. So rev-vdW-DF2 missed our pass mark (0.2 eV and 25%, with differences under 50% off and 85% right in sign). Trends between faces are barely tested. No measured case had a halogen, a precursor or a large ligand, or was on Mo or a compound.", "That check is of clean faces. Among spectators only two values were checked, water's binding among O on Ru and CO's barrier to burning among O on Rh (with 0.44 of a layer, against the measured 0.5), and the mean absolute error was 0.18 eV (20% of the mean size) in rev-vdW-DF2, 0.33 (37%) in r²SCAN+rVV10, 0.18 (21%) in optB88-vdW and 0.27 (30%) in RPBE. These are too few for a pass.", "A lower arrangement may exist. A fragment that is no step's reactant has seldom had such a start.", "Of 161 random states and tops on covered faces, a search twice as long from another seed found one lower by over 0.1 eV for 29 (18%), by 1.12 eV at most, and only a higher one for 25. It found one for 1 of the 2 that had none.", "In 14 random cases with no spin in the narrower cells, VASP's r²SCAN+rVV10 gave the saddles' heights over their two ends within 0.008 eV of this program's on average (1.0% of their mean size), and 0.04 eV at worst."], "search": "The learned potential PET-MAD relaxed 56 starts, and then 32 changes to the lowest. Some were set aside, as it broke up (2 starts); it bonded to a spectator (1 start). Another learned potential relaxed the lowest again. DFT relaxed 3 of the proposed structures.", "reaction": "6 CH4(g) → cyclo[CH2CHCHCHCHCH]* + 8.5 H2(g)", "its_energy_eV": {"covered": {"rev-vdW-DF2": 5.0, "r²SCAN+rVV10": 5.39, "optB88-vdW": 5.05, "RPBE": 7.87, "range": "2.87 eV, 49% of their mean size (0.39 eV without RPBE)", "signs": "agree"}, "clean": {"rev-vdW-DF2": 3.92, "r²SCAN+rVV10": 4.41, "optB88-vdW": 4.05, "RPBE": 6.37}}, "rise_from_the_clean_face_eV": {"rev-vdW-DF2": 1.08, "r²SCAN+rVV10": 0.98, "optB88-vdW": 1.0, "RPBE": 1.5, "range": "0.52 eV, 46% of their mean size (0.10 eV without RPBE)", "signs": "agree"}, "in_rev-vdW-DF2": {"bonded": "C to 1 Ru (×5)", "bonded_on_the_clean_face": "C to 1 Ru (×5)", "bonds_to_the_slab_Å": {"C1–Ru(s)": [2.21], "C3–Ru(s)": [2.53], "C5–Ru(s)": [2.25], "C10–Ru(s)": [2.25], "C12–Ru(s)": [2.53]}, "own_bonds_Å": {"C1–C3": 1.44, "C3–C5": 1.42, "C5–C7": 1.51, "C7–C10": 1.51, "C1–C12": 1.44, "C10–C12": 1.42}, "bader_charge_e": 0.01, "bader_charges_e": {"C1": -0.12, "C3": -0.1, "C5": -0.11, "C7": 0.06, "C10": -0.11, "C12": -0.1}, "work_function_eV": {"the_layer_alone": 6.38, "with_it": 5.18}, "wavenumbers_cm-1": "95 126 148 241 270 304 382 420 545 547 599 788 816 849 853 890 927 933 972 989 1035 1056 1121 1128 1144 1280 1296 1362 1379 1391 1419 1454 2826 3041 3042 3054 3068 3111 3112", "to_the_nearest_spectators_Å": ["H4–O(l) 2.18", "H13–O(l) 2.18", "H9–O(l) 2.27"], "structure_Å": "C1 0.00 0.00 2.08; H2 0.00 -1.01 2.49; C3 -1.23 0.75 2.09; H4 -2.15 0.21 2.31; C5 -1.24 2.17 2.17; H6 -2.19 2.62 2.49; C7 0.00 2.82 2.73; H8 0.00 2.66 3.83; H9 0.00 3.90 2.59; C10 1.25 2.17 2.17; H11 2.20 2.62 2.48; C12 1.23 0.75 2.10; H13 2.15 0.20 2.32; Ru(s) 0.00 -0.28 -0.11; Ru(s) -1.36 2.05 -0.07; Ru(s) 1.35 2.05 -0.07; O(l) -3.99 0.53 1.18; O(l) 3.99 0.53 1.18; O(l) 1.35 5.06 1.18"}, "doubts": ["Some of these results are doubtful; see the notes after them."], "notes_on_the_results": {"doubts": ["In rev-vdW-DF2 1 of 3 starts of cyclo[CH2CHCHCHCHCH]* didn't stay as they were. The lowest of those became C6H6* + H*, 0.49 eV above the given state, which may be short-lived."]}, "run_times": ["a search for a fragment's layers with the learned potential PET-MAD (82 atoms): 707 s on 16 vCPUs (AMD EPYC).", "anneals by molecular dynamics, and relaxations with a learned potential, and not DFT (74 atoms): 107 s on one shared H100.", "relaxations with a learned potential, and not DFT, 2 runs (74 to 87 atoms): 1 to 3 s each on one shared H100.", "rev-vdW-DF2 relaxation of a slab in our DFT code, 7 runs (74 to 87 atoms): 36 to 1,292 s each on 16 vCPUs (AMD EPYC, Intel Xeon).", "rev-vdW-DF2 single point on a slab in our DFT code, with a search for lower electronic states, 4 runs (74 to 87 atoms): 19 to 1,103 s each on 16 vCPUs (AMD EPYC, Intel Xeon).", "a search for a fragment's poses with the learned potential PET-MAD (77 atoms): 193 s on 16 vCPUs (AMD EPYC).", "a search for a fragment's poses among spectators with the learned potential PET-MAD (87 atoms): 292 s on 16 vCPUs (Intel Xeon).", "r²SCAN+rVV10 single point on a slab in our DFT code, with a search for lower electronic states, 2 runs (74 to 87 atoms): 116 to 656 s each on 16 vCPUs (AMD EPYC, Intel Xeon).", "optB88-vdW single point on a slab in our DFT code, with a search for lower electronic states, 2 runs (74 to 87 atoms): 38 to 119 s each on 16 vCPUs (AMD EPYC, Intel Xeon).", "RPBE single point on a slab in our DFT code, with a search for lower electronic states, 2 runs (74 to 87 atoms): 33 to 60 s each on 16 vCPUs (AMD EPYC, Intel Xeon).", "rev-vdW-DF2 force constants of an adsorbate by finite differences in our DFT code, 3 runs (87 atoms): 431 to 1,654 s each on 16 vCPUs (AMD EPYC, Intel Xeon)."]}